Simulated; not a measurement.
{"formula": "Mg2ScTaN4", "space_group": "P2/m", "property": "effective masses", "method": {"name": "r²SCAN without spin–orbit coupling or phonons, as the bare bands' conductivity masses, averaged over each edge's carriers at 300 K", "program": "The DFT code and BoltzTraP2 26.3.1"}, "notes": ["A carrier's mass is the harmonic mean over directions.", "The distance to the next band is the least at one k-point, among the states within 0.1 eV of the edge."], "caution": "Some of these results are doubtful; see the notes after them.", "structure": {"cell": {"a": 5.36, "b": 3.119, "c": 5.409, "beta": 109.32}, "sites": [["Mg", "1a", 0, 0, 0], ["Mg", "1f", 0, 0.5, 0.5], ["Sc", "1e", 0.5, 0.5, 0], ["Ta", "1g", 0.5, 0, 0.5], ["N", "2m", 0.265, 0, 0.7409], ["N", "2n", 0.2662, 0.5, 0.2662]], "relaxed_in": "r²SCAN", "starting_structure": "a calculated one from the Alexandria database"}, "values": {"electron_mass_mₑ": 0.38, "electron_masses_by_direction_mₑ": {"along b": 0.23, "at 2° from [101]": 0.33, "at 2° from [10−1]": 1.5}, "electron_density_of_states_mass_mₑ": 0.46, "effective_density_of_conduction_states_at_300_K_per_cm3": 7.8e+18, "conduction_bottom_at": "Γ", "distance_to_the_next_conduction_band_eV": 2.14, "hole_mass_mₑ": 0.62, "hole_masses_by_direction_mₑ": {"along b": 0.36, "at 4° from c": 0.59, "at 4° from the normal to the bc plane": 2.4}, "hole_density_of_states_mass_mₑ": 0.87, "effective_density_of_valence_states_at_300_K_per_cm3": 2e+19, "valence_top_at": "Γ", "distance_to_the_next_valence_band_eV": 0.0}, "ground_state": {"method": "r²SCAN", "program": "dft", "energy_above_hull_meV_per_atom": 24, "magnetic_order": "none"}, "notes_on_the_results": {"notes": ["The gap of these bands, 0.79 eV, is well under HSE06's with spin–orbit coupling, 1.38, so a light band's mass is probably too light.", "The remaining notes are on the crystal's structure and ground state.", "At its size, the gap in r²SCAN is typically 20 to 40% too narrow, by our tests, and can be under half the real one."], "on_the_method": {"known_error": "These bands' gap is far from HSE06's, which our tests don't cover, and a light band's mass can then be off by a factor of two or more."}}, "run_times": {"this_property": ["r²SCAN single point with band energies, 2 runs (8 atoms, 250 k-points): 12 s (bands at 258 k-points) and 14 s (bands at 180 k-points) on 4 vCPUs (AMD EPYC).", "r²SCAN single point with band energies, 3 runs (8 atoms, 250 k-points): from 7 s (bands at 283 k-points) to 8 s (bands at 320 k-points) on 16 vCPUs (AMD EPYC), summing to 22 s.", "BoltzTraP2, band interpolation and Boltzmann transport (8 atoms, 4 bands, 693 irreducible k-points): 9 s on 4 vCPUs (AMD EPYC).", "Together these used 8.2 vCPU-minutes."]}}